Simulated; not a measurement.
{"formula": "ScHf3Co2", "space_group": "Pmc2_1", "property": "relaxed structure and formation energy", "method": {"name": "r²SCAN", "program": "dft", "known_error": "On alloys and other crystals with few anions or none in our tests, it missed measured formation enthalpies by 0.05 eV per atom and volumes by 1.5% on average. Its competing phases and elements may have used any of our builds. Put on one zero, their energies agreed within 0.13 meV per atom in nine of ten, but about one magnetic run in fifty ended in another state."}, "notes": ["A learned potential took the relaxation's first steps, and DFT finished it. No distortion of lower symmetry was looked for, except any that an order of spins or orbitals brings, so the crystal may be unstable against one.", "The values with spin–orbit coupling rest on a further run, with no atom moved. All the others leave it out.", "The hull is built from a list of measured and predicted phases of these elements, in the same method. Most of those were relaxed by a learned potential and then loosely by DFT, which in a few left the potential's cell as it was.", "In our tests the cohesive energies of 22 transition metals missed by 0.4 eV per atom on average, and a compound carries its elements' errors in proportion.", "The states at the Fermi level are averaged over about 0.1 eV.", "A label such as Hf1 counts that element's sites, in the structure's order.", "The formation energy is relative to hcp Sc (ferromagnetic in r²SCAN, unlike the real metal; the moments lower that metal by about 40 meV per Sc atom), hcp Hf and ferromagnetic fcc Co (lower in r²SCAN than its usual form).", "Our list of phases has no other structure of this formula, so none was compared.", "r²SCAN puts the magnetic metals Cr, Fe and Co too low in energy beside many of their compounds, so one that has been made can seem unstable, most of all where that element is among its competing phases. In our tests, the formation energies of CoSb, Co₂P, Zr₂Co, HfCo₂, FeGe, FeSi and Cr₃Si lay about 0.1 to 0.2 eV per atom above measured ones, but those of Pt's alloys with Cr or Fe (CrPt₃, FePt, FePt₃ and Fe₃Pt) lay about as far below."], "values": {"formation_energy_eV_per_atom": -0.211, "energy_above_hull_meV_per_atom": 65, "cohesive_energy_eV_per_atom": 5.64, "band_gap_eV": 0.0, "states_at_fermi_level_per_eV_per_atom": 0.78, "unenhanced_sommerfeld_coefficient_mJ_per_K2_per_mol_of_atoms": 1.84, "density_g_per_cm3": 10.75, "volume_Å3_per_atom": 17.98, "magnetic_order": "none", "formation_energy_with_spin_orbit_eV_per_atom": -0.219, "band_gap_with_spin_orbit_eV": 0.0, "states_at_fermi_level_with_spin_orbit_per_eV_per_atom": 0.78, "dimensions_of_bonding": 3, "is_polar": true, "nearest_neighbours_Å": {"Hf–Co": 2.47, "Sc–Co": 2.49}, "neighbours": {"Sc": "3 Co (1 at 2.49 and 2 at 2.87 Å), 8 Hf at 3.06 to 3.48 Å and 2 Sc at 3.38 Å [2 more Co at 3.28 Å]", "Hf1": "4 Co (1 at 2.52, 2 at 2.61 and 1 at 2.63 Å), 2 Sc at 3.06 and 3.27 Å and 6 Hf (2 at 3.07, 2 at 3.15 and 2 at 3.17 Å)", "Hf2": "4 Co (1 at 2.50, 1 at 2.67 and 2 at 2.68 Å), 4 Sc (2 at 3.06 and 2 at 3.14 Å) and 4 Hf (1 at 3.08, 2 at 3.15 and 1 at 3.30 Å)", "Hf3": "5 Co (1 at 2.47, 2 at 2.83 and 2 at 3.24 Å), 8 Hf at 3.07 to 3.37 Å and 2 Sc at 3.48 Å", "Co1": "1 Sc at 2.49 Å and 8 Hf (6 at 2.52 to 2.83 and 2 at 3.24 Å)", "Co2": "5 Hf at 2.47 to 2.67 Å and 2 Sc at 2.87 Å"}, "lowest_mixture_of_other_formulas": [{"formula": "HfCo", "space_group": "Pm-3m", "share_of_atoms": 0.667, "formation_energy_eV_per_atom": -0.412, "structure_is_from": "the Materials Project"}, {"formula": "ScHf5", "space_group": "P-62m", "share_of_atoms": 0.2, "formation_energy_eV_per_atom": -0.006, "structure_is_from": "the Materials Project"}, {"formula": "Sc", "share_of_atoms": 0.133}], "energy_above_that_mixture_meV_per_atom": 65}, "structure": {"cell": {"a": 4.41, "b": 7.738, "c": 6.324}, "sites": [["Sc", "2a", 0, 0.0778, 0], ["Hf", "2a", 0, 0.3318, 0.3708], ["Hf", "2b", 0.5, 0.1634, 0.6619], ["Hf", "2b", 0.5, 0.4246, 0.0291], ["Co", "2a", 0, 0.3387, 0.7692], ["Co", "2b", 0.5, 0.1712, 0.2669]], "relaxed_in": "r²SCAN", "before_relaxation": {"source": "a calculated one from the Alexandria database", "space_group": "Pmc2_1", "cell": {"a": 4.411, "b": 7.784, "c": 6.368}, "sites": [["Sc", "2a", 0, 0.0772, 0], ["Hf", "2a", 0, 0.331, 0.3691], ["Hf", "2b", 0.5, 0.165, 0.6625], ["Hf", "2b", 0.5, 0.4246, 0.0284], ["Co", "2a", 0, 0.3403, 0.7671], ["Co", "2b", 0.5, 0.1692, 0.2665]]}}, "notes_on_the_results": {"notes": ["The relaxed crystal is itself among the listed phases, one from Alexandria.", "No lower state came from starting with parallel or opposed spins."]}, "run_times": {"relaxation_and_ground_state": ["The learned potential PET-OMat, first guess at the structure, which DFT may not use (12 atoms): 7 s on 4 vCPUs (AMD EPYC).", "r²SCAN single point, 6 runs (12 atoms): from 52 s (160 k-points, light settings) to 2.8 min (144 k-points, spin-polarised, light settings) on 4 vCPUs (Intel Xeon), summing to 11 min.", "r²SCAN single point, 6 runs: from 17 s (12 atoms, 420 k-points) to 1.7 min (24 atoms, 80 k-points, spin-polarised, light settings) on 16 vCPUs, summing to 4.5 min.", "r²SCAN relaxation, 2 runs (12 atoms): 29 s (168 k-points, 6 steps) and 51 s (420 k-points, 4 steps) on 16 vCPUs (Intel Xeon).", "r²SCAN single point with band energies (12 atoms, 200 k-points, bands at 198 k-points): 57 s on 16 vCPUs (Intel Xeon).", "r²SCAN single point with density of states (12 atoms, 108 k-points, 864-point k-mesh for the density of states): 39 s on 16 vCPUs (Intel Xeon).", "r²SCAN+SOC single point with density of states (12 atoms, 108 k-points, 864-point k-mesh for the density of states): 2.2 min on 16 vCPUs (Intel Xeon).", "Together these used 3.3 vCPU-hours."]}}